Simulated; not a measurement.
{"formula": "NbRh3", "space_group": "P6_3/mmc", "property": "relaxed structure and formation energy", "method": {"name": "r²SCAN", "program": "dft", "known_error": "On alloys and other crystals with few anions or none in our tests, it missed measured formation enthalpies by 0.05 eV per atom and volumes by 1.5% on average. Its competing phases and elements may have used any of our builds. Put on one zero, their energies agreed within 0.13 meV per atom in nine of ten, but about one magnetic run in fifty ended in another state."}, "notes": ["A learned potential took the relaxation's first steps, and DFT finished it. No distortion of lower symmetry was looked for, except any that an order of spins or orbitals brings, so the crystal may be unstable against one.", "The hull is built from a list of measured and predicted phases of these elements, in the same method. Most of those were relaxed by a learned potential and then loosely by DFT, which in a few left the potential's cell as it was.", "In our tests the cohesive energies of 22 transition metals missed by 0.4 eV per atom on average, and a compound carries its elements' errors in proportion.", "The states at the Fermi level are averaged over about 0.1 eV.", "The formation energy is relative to bcc Nb and fcc Rh.", "The relaxed crystal is itself among the listed phases, one from the Materials Project."], "values": {"formation_energy_eV_per_atom": -0.567, "energy_above_hull_meV_per_atom": 15, "cohesive_energy_eV_per_atom": 6.25, "band_gap_eV": 0.0, "states_at_fermi_level_per_eV_per_atom": 0.6, "unenhanced_sommerfeld_coefficient_mJ_per_K2_per_mol_of_atoms": 1.42, "density_g_per_cm3": 11.54, "volume_Å3_per_atom": 14.45, "magnetic_order": "none", "dimensions_of_bonding": 3, "is_polar": false, "nearest_neighbours_Å": {"Rh–Rh": 2.7, "Nb–Rh": 2.73}, "neighbours": {"Nb": "12 Rh (6 at 2.73 and 6 at 2.75 Å) [anticuboctahedron]", "Rh": "8 Rh (4 at 2.70, 2 at 2.71 and 2 at 2.79 Å) and 4 Nb (2 at 2.73 and 2 at 2.75 Å) [anticuboctahedron]"}, "shortest_distances_of_other_pairs_Å": {"Nb–Nb": 3.87}, "lowest_mixture_of_other_formulas": [{"formula": "Nb3Rh7", "space_group": "C2/m", "share_of_atoms": 0.625, "formation_energy_eV_per_atom": -0.54, "structure_is_from": "Alexandria"}, {"formula": "NbRh5", "space_group": "Cmmm", "share_of_atoms": 0.375, "formation_energy_eV_per_atom": -0.375, "structure_is_from": "Alexandria"}], "energy_above_that_mixture_meV_per_atom": -89}, "measured": ["Measured on NbRh3 (Pm-3m): volume 14.43 Å³/atom (diffraction).", "Measured on NbRh3 (Pm-3m): volume 14.34 Å³/atom (diffraction)."], "structure": {"cell": {"a": 5.502, "c": 4.409}, "sites": [["Nb", "2c", "1/3", "2/3", 0.25], ["Rh", "6h", 0.8357, 0.6714, 0.25]], "relaxed_in": "r²SCAN", "before_relaxation": {"source": "a calculated one from the Materials Project", "space_group": "P6_3/mmc", "cell": {"a": 5.524, "c": 4.419}, "sites": [["Nb", "2c", "1/3", "2/3", 0.25], ["Rh", "6h", 0.8363, 0.6726, 0.25]]}}, "notes_on_the_results": {"notes": ["The crystal lies 15 meV per atom above another structure of this formula, one from the Materials Project in space group P6_3/mmc too but with its atoms arranged differently. That structure has a formation energy of −0.582 eV per atom and 14.5 Å³ per atom, and is listed with 24 atoms in its primitive cell. On its own mesh of k-points, that structure's gap is zero in r²SCAN.", "No lower state came from starting with parallel spins."]}, "run_times": {"relaxation_and_ground_state": ["The learned potential PET-MAD, first guess at the structure, which DFT may not use (8 atoms): 12 s on 4 vCPUs (AMD EPYC).", "r²SCAN single point, 5 runs (8 atoms): from 10 s (392 k-points, light settings) to 18 s (392 k-points, spin-polarised, light settings) on 4 vCPUs (Intel Xeon), summing to 74 s.", "r²SCAN relaxation (8 atoms, 441 k-points, 6 steps): 16 s on 4 vCPUs (Intel Xeon).", "r²SCAN single point with band energies (8 atoms, 441 k-points, bands at 166 k-points): 22 s on 4 vCPUs (Intel Xeon).", "Together these used 8.3 vCPU-minutes."]}}